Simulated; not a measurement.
{"formula": "K3TaF8", "space_group": "P6_3mc", "property": "dielectric response", "method": {"name": "r²SCAN perturbation theory, at 0 K", "program": "dft", "known_error": "In our tests against measurements, in r²SCAN, electronic permittivities under 5, in transition metals' compounds, were typically 10% off (4 crystals), and static ones under 20 were 4% off (85, mostly measured at room temperature)."}, "notes": ["The indices and the reflectance, at normal incidence, hold well below the gap and above the vibrations, and the polarisability is by Clausius and Mossotti's relation. A single permittivity is a mean over directions, and the single index and the reflectance follow from the mean electronic permittivity. The principal indices are listed lowest first, and the birefringence is their spread.", "Tensors have x along a and y in the plane of a and b, and a Born tensor is that of the atom at its site's listed position, with a row for each direction of the field. An element's sites are numbered in the structure's order.", "The listed frequencies are harmonic, at Γ and transverse, with each degenerate set given once. Stability away from Γ wasn't calculated.", "The static permittivity is for a cell that keeps its shape, so it leaves out any part from a piezoelectric strain.", "The values leave out spin–orbit coupling.", "The remaining notes are on the crystal's structure and ground state.", "The gap of a halide in r²SCAN is typically 25 to 35% too narrow, by our tests."], "values": {"static_permittivity": 5.89, "electronic_permittivity": 2.13, "ionic_permittivity": 3.76, "refractive_index": 1.46, "principal_refractive_indices": [1.459, 1.459, 1.464], "birefringence": 0.004, "reflectance_below_the_gap": 0.035, "electronic_polarisability_Å3_per_formula_unit": 12.0, "static_permittivity_tensor": [[5.81, 0, 0], [0, 5.81, 0], [0, 0, 6.06]], "electronic_permittivity_tensor": [[2.13, 0, 0], [0, 2.13, 0], [0, 0, 2.14]], "born_charges_e": [{"site": "K", "mean": 1.21, "tensor": [[1.23, 0, 0], [0, 1.23, 0], [0.01, -0.01, 1.18]]}, {"site": "Ta", "mean": 4.96, "tensor": [[4.88, 0, 0], [0, 4.88, 0], [0, 0, 5.12]]}, {"site": "F1", "mean": -1.19, "tensor": [[-1.22, 0, 0], [0, -1.22, 0], [0, 0, -1.13]]}, {"site": "F2", "mean": -1.02, "tensor": [[-0.65, 0, 0], [0, -0.65, 0], [0, 0, -1.78]]}, {"site": "F3", "mean": -1.07, "tensor": [[-1.49, 0.47, 0.24], [0.47, -0.95, -0.14], [0.31, -0.18, -0.76]]}, {"site": "F4", "mean": -1.06, "tensor": [[-1.16, 0.26, 0.54], [0.26, -0.86, -0.31], [0.5, -0.29, -1.15]]}], "infrared_active_frequencies_cm-1": [83, 98, 100, 110, 123, 162, 164, 175, 195, 278, 282, 311, 312, 379, 456, 480, 506, 542, 634], "permittivity_that_each_adds": [0.47, 0.41, 0.12, 0.04, 0.08, 0.43, 0.08, 0.11, 1.06, 0.33, 0.12, 0.01, 0.07, 0.0, 0.01, 0.07, 0.16, 0.2, 0.0], "other_optical_frequencies_cm-1": [48, 53, 58, 67, 67, 96, 127, 135, 142, 159, 160, 162, 170, 171, 244, 264, 276, 287, 290, 303, 328, 375, 462, 491, 521, 542, 635], "highest_polar_longitudinal_frequency_cm-1": 634}, "structure": {"cell": {"a": 8.227, "c": 6.242}, "sites": [["K", "6c", 0.1542, 0.8458, 0], ["Ta", "2b", "1/3", "2/3", 0.4953], ["F", "2a", 0, 0, 0.258], ["F", "2b", "1/3", "2/3", 0.8099], ["F", "6c", 0.2008, 0.7992, 0.5733], ["F", "6c", 0.438, 0.562, 0.2889]], "relaxed_in": "r²SCAN", "starting_structure": "a measured one from the Crystallography Open Database"}, "ground_state": {"method": "r²SCAN", "program": "dft", "energy_above_hull_meV_per_atom": 0, "magnetic_order": "none"}, "notes_on_the_results": {"notes": ["Of the 3.76 that the ions add to the mean permittivity, 1.06 comes from the vibration at 195 cm⁻¹ (kinetic energy 83% F and 16% K), 0.47 from that at 83 cm⁻¹ (75% F and 22% K) and 0.43 from that at 162 cm⁻¹ (62% F and 37% K). The polar vibrations' mean frequency, weighted by what each adds and taken over inverse squares, is 141 cm⁻¹.", "The lowest optical vibration's kinetic energy is 67% F and 26% Ta, and the highest one's 100% F."]}, "run_times": {"this_property": ["r²SCAN DFPT Γ-point phonons, permittivity and Born charges with their ground state (24 atoms, 36 k-points, further k-points of its own for the field's response): 41 s on 16 vCPUs (AMD EPYC)."]}}